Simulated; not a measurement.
{"formula": "Li6Ho(BO3)3", "space_group": "P2_1/c", "property": "Bader charges", "method": {"name": "r²SCAN, with Bader's analysis of the density", "program": "our DFT code", "known_error": "In our tests on ten compounds of lanthanides with 4f in the core, our DFT code's charge on the lanthanide was 0.03 to 0.08 e higher than VASP's, and no other element's differed by more."}, "notes": ["Sites are numbered by element in the order of the structure's list, and are given only where an element's atoms differ by 0.05 e or more.", "A Bader charge is not an oxidation state: in a salt it's usually smaller, and in an alloy it also counts how the atoms share the space.", "Our own script averages the atoms' charges, and gives any maximum of the density on a bond between two like atoms of a non-metal or metalloid to those atoms.", "The remaining notes are on the crystal's structure and ground state.", "Ho is calculated as trivalent, with its 4f electrons held in the core, so their moment and levels are left out. Its PAW file is pslibrary's, regenerated with an added f projector that was set by agreement with VASP.", "The gap in r²SCAN is usually too narrow, but the 4f levels that are left out, above all Pr's and Tb's, can really lie inside a wide gap, and make the real one narrower still."], "values": {"mean_charges_e": {"Li": 0.9, "Ho": 2.25, "B": 2.4, "O": -1.65}, "charges_of_unlike_sites_e": {"O1": -1.68, "O2": -1.64, "O3": -1.69, "O4": -1.65, "O5": -1.64, "O6": -1.59, "O7": -1.65, "O8": -1.69, "O9": -1.62}, "mean_basin_volumes_Å3": {"Li": 3.0, "Ho": 12.6, "B": 1.7, "O": 16.6}}, "structure": {"cell": {"a": 7.144, "b": 16.285, "c": 6.611, "beta": 105.28}, "sites": [["Li", "4e", 0.0459, 0.03, 0.1705], ["Li", "4e", 0.0609, 0.7049, 0.0457], ["Li", "4e", 0.1936, 0.5347, 0.0557], ["Li", "4e", 0.2154, 0.2058, 0.8657], ["Li", "4e", 0.3643, 0.0531, 0.9166], ["Li", "4e", 0.4291, 0.0037, 0.3236], ["Ho", "4e", 0.4194, 0.6903, 0.8475], ["B", "4e", 0.0599, 0.6155, 0.6892], ["B", "4e", 0.2147, 0.1213, 0.5001], ["B", "4e", 0.4145, 0.6354, 0.3381], ["O", "4e", 0.0363, 0.0884, 0.4141], ["O", "4e", 0.0782, 0.6987, 0.7292], ["O", "4e", 0.1076, 0.0788, 0.9241], ["O", "4e", 0.2237, 0.5685, 0.7711], ["O", "4e", 0.2409, 0.2032, 0.5581], ["O", "4e", 0.3526, 0.6854, 0.1648], ["O", "4e", 0.3818, 0.0744, 0.5401], ["O", "4e", 0.4104, 0.5525, 0.3238], ["O", "4e", 0.491, 0.674, 0.5289]], "relaxed_in": "r²SCAN", "starting_structure": "a measured one from the Crystallography Open Database"}, "ground_state": {"method": "r²SCAN", "program": "our DFT code", "energy_above_hull_meV_per_atom": 2, "magnetic_order_without_4f_moments": "none"}, "run_times": {"this_property": ["Our DFT code, r²SCAN single point with Bader charges (76 atoms, 60 k-points): 71 s on 16 vCPUs (AMD EPYC)."]}}